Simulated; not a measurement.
{"formula": "CoSO4", "space_group": "Pnma", "property": "electronic permittivity and Born charges", "method": {"name": "HSE06 perturbation theory, with the ions held, on the structure from r²SCAN+U (U = 2.3 eV on Co), in its magnetic order", "program": "dft", "known_error": "In our tests of HSE06 on 15 magnetic insulators, beside four in which it gave no value or didn't finish, the electronic permittivity was typically 6% from the measured one, and no crystal's mean error was much over 10%, except in two compounds of Eu, whose values were 20 and 51% too high."}, "notes": ["The indices and the reflectance, at normal incidence, hold well below the gap and above the vibrations, and the polarisability is by Clausius and Mossotti's relation. A single permittivity is a mean over directions, and the single index and the reflectance follow from the mean electronic permittivity. The principal indices are listed lowest first, and the birefringence is their spread.", "Tensors have x along a and y in the plane of a and b, and a Born tensor is that of the atom at its site's listed position, with a row for each direction of the field. An element's sites are numbered in the structure's order.", "The structure's stability wasn't tested in HSE06.", "The remaining notes are on the crystal's structure and ground state.", "In our tests on oxides, the gap in r²SCAN with a U missed measured ones by 0.5 eV on average, and was about as often too wide as too narrow.", "r²SCAN+U can choose the wrong magnetic order, or give one to a crystal that really has none."], "values": {"electronic_permittivity": 2.88, "refractive_index": 1.7, "principal_refractive_indices": [1.69, 1.698, 1.706], "birefringence": 0.015, "reflectance_below_the_gap": 0.067, "electronic_polarisability_Å3_per_formula_unit": 6.31, "electronic_permittivity_tensor": [[2.91, 0, 0], [0, 2.86, 0], [0, 0, 2.88]], "born_charges_e": [{"site": "Co", "mean": 2.46, "tensor": [[2.47, -0.24, 0.24], [0.16, 2.43, 0.28], [0.1, -0.19, 2.49]]}, {"site": "S", "mean": 4.0, "tensor": [[4.2, 0, -0.28], [0, 3.69, 0], [0.22, 0, 4.11]]}, {"site": "O1", "mean": -1.65, "tensor": [[-1.25, 0, 0.75], [0, -1.26, 0], [0.69, 0, -2.44]]}, {"site": "O2", "mean": -1.71, "tensor": [[-2.85, 0, 0.11], [0, -1.38, 0], [-0.16, 0, -0.91]]}, {"site": "O3", "mean": -1.55, "tensor": [[-1.29, -0.45, -0.41], [-0.46, -1.74, -0.66], [-0.48, -0.69, -1.62]]}]}, "structure": {"cell": {"a": 8.637, "b": 6.693, "c": 4.745}, "sites": [["Co", "4a", 0, 0, 0], ["S", "4c", 0.1792, 0.25, 0.4784], ["O", "4c", 0.1259, 0.25, 0.7762], ["O", "4c", 0.3533, 0.25, 0.4621], ["O", "8d", 0.1259, 0.0665, 0.341]], "relaxed_in": "r²SCAN+U (U = 2.3 eV on Co)", "starting_structure": "a measured one from the Crystallography Open Database"}, "ground_state": {"method": "r²SCAN+U", "program": "dft", "energy_above_hull_meV_per_atom": 0, "magnetic_order": "antiferromagnetic"}, "run_times": {"this_property": ["HSE06 single point (24 atoms, 12 k-points, spin-polarised): 2.8 min on 16 vCPUs (AMD EPYC).", "HSE06 DFPT permittivity and Born charges with their ground state (24 atoms, 12 k-points, spin-polarised): 9.0 min on 16 vCPUs (AMD EPYC).", "Together these used 3.2 vCPU-hours."]}}